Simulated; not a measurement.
{"formula": "WPd12Zn3", "space_group": "P4/mmm", "property": "orbital make-up of the electronic states", "method": {"name": "r²SCAN, with Löwdin's projections of the states", "program": "our DFT code", "known_error": "In our tests on 61 crystals, our DFT code and VASP agreed within 0.05 eV on a centre and 1 point on a share nine times in ten, but another choice of orbitals often changes a share by 10 to 60% of itself, and typically moves a centre by 0.1 eV, or by 0.3 for an early metal's d and 0.7 for a metal's p."}, "notes": ["Our DFT code projects the states on free atoms' orbitals, made orthogonal by Löwdin's method, and our own script averages over energy, so counts and shares are approximate.", "A shell's centre is the mean energy of the middle 80% of its filled states, over all its element's atoms, and its marks are the means around their 10% and 90% points. Its count includes its share of the bonds, so a formally empty shell has one too.", "In our tests against measurement (in arXiv:1505.05245 and arXiv:2007.11150), r²SCAN put the d states of Zn and Cd 1.6 to 3.2 eV too high.", "Energies are from the Fermi level, and states are counted down to −12 eV, or −17 for W 5d and Zn 3d. A shell may have gaps between its marks, so its centre is a mean and needn't be a level. Weight in a distant band can pull a mark far out, and the centre too.", "Densities of states are of both spins, and are converged to about 5%, except beside narrow peaks and in dips. Those at the Fermi level are averaged over about 0.1 eV, so beside a steep edge they take in its tail.", "The rest of the states lies in shells that aren't named, such as most elements' outer s, or in no orbital, as between the atoms. Most metals' empty p shells aren't projected on, so their neighbours' counts and shares take in part of that weight.", "These states are calculated without spin–orbit coupling, which would split W 5d."], "structure": {"cell": {"a": 3.868, "c": 15.644}, "sites": [["W", "1a", 0, 0, 0], ["Pd", "1c", 0.5, 0.5, 0], ["Pd", "1d", 0.5, 0.5, 0.5], ["Pd", "2h", 0.5, 0.5, 0.2479], ["Pd", "4i", 0, 0.5, 0.1214], ["Pd", "4i", 0, 0.5, 0.3752], ["Zn", "1b", 0, 0, 0.5], ["Zn", "2g", 0, 0, 0.255]], "relaxed_in": "r²SCAN", "starting_structure": "a calculated one from the Alexandria database"}, "values": {"filled_shells": {"W 5d": {"electrons_per_atom": 4.7, "centre_eV": -3.56, "lower_mark_eV": -5.8, "upper_mark_eV": -0.6}, "Pd 4d": {"electrons_per_atom": 9.3, "centre_eV": -2.84, "lower_mark_eV": -5.1, "upper_mark_eV": -0.9}, "Zn 3d": {"electrons_per_atom": 10.0, "centre_eV": -6.92, "lower_mark_eV": -7.0, "upper_mark_eV": -6.3}}, "states_at_the_fermi_level_per_eV_per_atom": 0.67, "mean_states_per_eV_per_atom_in_ranges_from_the_fermi_level": {"−1.5 to 0 eV": 1.21, "−0.3 to 0 eV": 0.93, "0 to 0.3 eV": 0.5, "0 to 1.5 eV": 0.47}, "shares_at_the_fermi_level_percent": {"Pd 4d": 77, "W 5d": 6, "the rest": 17}, "states_at_the_fermi_level_per_eV_per_atom_of_its_element": {"W 5d": 0.61, "Pd 4d": 0.69, "Zn 3d": 0.012}}, "ground_state": {"method": "r²SCAN", "program": "our DFT code", "energy_above_hull_meV_per_atom": 47, "magnetic_order": "none"}, "notes_on_the_results": {"notes": ["Within 1.5 eV of the Fermi level the density of states, per eV and atom and averaged over about 0.1 eV, is highest (1.94) at −1.40 eV. Within 1.5 eV of the Fermi level it is lowest (0.38) at +0.80 eV."]}, "run_times": {"this_property": ["Our DFT code, r²SCAN single point with density of states (16 atoms, 243 k-points, 1,445-point k-mesh for the density of states): 24 s on 16 vCPUs (AMD EPYC)."]}}